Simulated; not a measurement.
{"formula": "RhIr3", "space_group": "I4/mmm", "property": "surface energy and work function", "of": {"face": "(1 0 1)", "termination": "half a plane of Rh, with Ir at 0.86 Å beneath it as cut"}, "method": {"name": "r²SCAN on a slab", "program": "dft", "known_error": "In our r²SCAN tests, work functions were 0.2 eV too low on average and up to 0.7 (37 faces of 16 crystals), and five elements' mean surface energies within 21% of measurement; compounds' are untested."}, "notes": ["The surface stress is rough: in our test on one face of a metal, it went from 0.8 to 1.9 N/m with the mesh and the thickness.", "The cut leaves half of one plane on each side, and a face that ends in a whole plane can have very different values.", "The cut breaks 36.5 Rh–Ir (2.71 Å) and 24.4 Ir–Ir (2.71 Å) bonds per nm², for the two new faces together.", "The slab is bare and stoichiometric. A learned potential (PET-OMat) chose its cut and starting positions, from which r²SCAN relaxed it. A reconstruction may have been missed, and no other thickness was tried.", "The values leave out spin–orbit coupling."], "values": {"surface_energy_J_per_m2": 3.11, "work_function_eV": 4.92, "tensile_surface_stress_averaged_over_directions_N_per_m": 3.3, "outer_atoms_move_out_from_slab_middle_A": {"Rh": -0.19}}, "structure": {"cell": {"a": 3.83, "c": 7.669}, "sites": [["Rh", "2a", 0, 0, 0], ["Ir", "2b", 0, 0, 0.5], ["Ir", "4d", 0, 0.5, 0.25]], "relaxed_in": "r²SCAN", "starting_structure": "a calculated one from the Materials Project", "slab": {"atoms": 40, "thickness_A": 17.1, "surface_cell": {"a": 4.69, "b": 7.17, "gamma": 102.6}}}, "ground_state": {"method": "r²SCAN", "program": "dft", "energy_above_hull_meV_per_atom": 2, "magnetic_order": "none"}, "notes_on_the_results": {"notes": ["Another cut of this face gives 3.13 J/m², as the mean of its two sides."]}, "run_times": {"this_property": ["The learned potential PET-OMat, first guess at the structure, which DFT may not use (4 atoms): 8 s on 4 vCPUs (AMD EPYC).", "The learned potential PET-OMat, screening and relaxations of candidate slabs, 3 runs (at most 112 atoms): from 17 s (1 face) to 51 s (13 faces) on 16 vCPUs, summing to 1.7 min.", "r²SCAN relaxation in a fixed cell, 4 runs (cell with vacuum): from 29 s (16 atoms, 100 k-points, 4 steps) to 3.2 min (40 atoms, 48 k-points, 6 steps) on 16 vCPUs (Intel Xeon), summing to 5.1 min.", "r²SCAN single point, 4 runs: from 32 s (8 atoms, 1,824 k-points) to 1.9 min (40 atoms, 96 k-points, cell with vacuum) on 16 vCPUs (Intel Xeon), summing to 5.5 min.", "r²SCAN single point, 2 runs: 58 s (4 atoms, 4,275 k-points) and 97 s (16 atoms, 225 k-points, cell with vacuum) on 4 vCPUs (Intel Xeon).", "r²SCAN single point, 2 runs (4 atoms): 18 s (3,825 k-points) and 27 s (3,600 k-points) on 4 vCPUs.", "Together these used 3.5 vCPU-hours.", "These runs were for 4 cuts of its faces together."]}}